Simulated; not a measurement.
{"formula": "Sr2Ti2As2OF2", "space_group": "I4/mmm", "property": "Raman spectrum", "method": {"name": "harmonic modes at Γ, from force constants by displacements in r²SCAN", "program": "The DFT code, with our own scripts for the modes and their symmetries", "known_error": "In our tests on 11 magnets with a gap, ten of them with a U, half of 62 measured Raman lines were met within 1.2%, and nine in ten within 3.8%."}, "notes": ["The magnetic order has less symmetry than the atoms, and the modes are averaged over its domains, so any splitting that it causes is left out.", "Scattering by magnons is left out.", "The remaining notes are on the crystal's structure and ground state.", "r²SCAN can choose the wrong magnetic order, or give one to a crystal that really has none."], "caution": "The crystal's structure or ground state is in some doubt; see the notes after the results.", "values": {"lines_allowed_by_symmetry": 6, "strongest_line_cm-1": null, "strongest_line_percent_of_area": null, "strongest_line_efficiency_1e-9_per_cm_per_sr": null, "total_efficiency_1e-9_per_cm_per_sr": null, "lines": [{"frequency_cm-1": 109, "symmetry": "Eg", "kinetic_energy_and_motion": "Sr 86%"}, {"frequency_cm-1": 150, "symmetry": "Eg", "kinetic_energy_and_motion": "As 88%"}, {"frequency_cm-1": 171, "symmetry": "A1g", "kinetic_energy_and_motion": "Sr 82%, As 18%"}, {"frequency_cm-1": 209, "symmetry": "A1g", "kinetic_energy_and_motion": "As 82%, Sr 18%"}, {"frequency_cm-1": 233, "symmetry": "B1g", "kinetic_energy_and_motion": "F 100%"}, {"frequency_cm-1": 306, "symmetry": "Eg", "kinetic_energy_and_motion": "F 97%"}], "optical_modes_by_where_symmetry_allows_them": {"Raman": "2A1g + B1g + 3Eg", "infrared": "4A2u + 5Eu", "neither Raman nor infrared": "B2u"}}, "structure": {"cell": {"a": 4.048, "c": 19.511}, "sites": [["Sr", "4e", 0, 0, 0.1774], ["Ti", "4c", 0, 0.5, 0], ["As", "4e", 0, 0, 0.4081], ["O", "2a", 0, 0, 0], ["F", "4d", 0, 0.5, 0.25]], "relaxed_in": "r²SCAN", "starting_structure": "a calculated one from the Materials Project"}, "ground_state": {"method": "r²SCAN", "program": "dft", "energy_above_hull_meV_per_atom": 0, "magnetic_order": "antiferromagnetic"}, "notes_on_the_results": {"notes": ["The lines' areas aren't calculated. The DFT code gives a magnet's only in a GGA, and in PBEsol without a U this one has no gap, or almost none.", "A separate calculation of its harmonic spectrum, by frozen waves, found no imaginary mode at its own wavevectors.", "The remaining notes are on the crystal's structure and ground state.", "In its magnetic order, a distortion shifts atoms by up to 0.03 Å, which is averaged out in the structure that is given.", "Without a U, the gap in r²SCAN of a compound with moments on an open d shell can be several times too narrow."]}, "run_times": {"this_property": ["r²SCAN finite-difference Γ-point phonons with their ground state (36 atoms, 75 k-points, spin-polarised): 44 min on 16 vCPUs (AMD EPYC).", "PBEsol single point (36 atoms, 18 k-points, spin-polarised): 8 s on 16 vCPUs (AMD EPYC).", "Together these used 12 vCPU-hours."]}}